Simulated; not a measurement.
{"formula": "Pt2SbS6", "space_group": "C2/m", "property": "orbital make-up of the electronic states", "method": {"name": "r²SCAN+rVV10, with Löwdin's projections of the states", "program": "our DFT code", "known_error": "In our tests on 61 crystals, our DFT code and VASP agreed within 0.05 eV on a centre and 1 point on a share nine times in ten, but another choice of orbitals often changes a share by 10 to 60% of itself, and typically moves a centre by 0.1 eV, or by 0.3 for an early metal's d and 0.7 for a metal's p."}, "notes": ["Our DFT code projects the states on free atoms' orbitals, made orthogonal by Löwdin's method, and our own script averages over energy, so counts and shares are approximate.", "A shell's centre is the mean energy of the middle 80% of its filled states, over all its element's atoms, and its marks are the means around their 10% and 90% points. Its count includes its share of the bonds, so a formally empty shell has one too.", "Energies are from the Fermi level, and states are counted down to −12 eV, or −17 for Sb 5s, Sb 5p and S 3p. A shell may have gaps between its marks, so its centre is a mean and needn't be a level. Weight in a distant band can pull a mark far out, and the centre too.", "Densities of states are of both spins, and are converged to about 5%, except beside narrow peaks and in dips. Those at the Fermi level are averaged over about 0.1 eV, so beside a steep edge they take in its tail.", "The rest of the states lies in shells that aren't named, such as most elements' outer s, or in no orbital, as between the atoms. Most metals' empty p shells aren't projected on, so their neighbours' counts and shares take in part of that weight.", "These states are calculated without spin–orbit coupling, which would split Pt 5d and Sb 5p."], "structure": {"cell": {"a": 11.386, "b": 3.563, "c": 10.064, "beta": 113.82}, "sites": [["Pt", "4i", 0.3299, 0, 0.6618], ["Sb", "2a", 0, 0, 0], ["S", "4i", 0.0153, 0, 0.2683], ["S", "4i", 0.3225, 0, 0.4224], ["S", "4i", 0.3174, 0, 0.8939]], "relaxed_in": "r²SCAN+rVV10", "starting_structure": "a calculated one from the Alexandria database"}, "values": {"filled_shells": {"Pt 5d": {"electrons_per_atom": 8.2, "centre_eV": -5.19, "lower_mark_eV": -7.2, "upper_mark_eV": -2.7}, "Sb 5s": {"electrons_per_atom": 1.7, "centre_eV": -9.78, "lower_mark_eV": -15.4, "upper_mark_eV": -2.0}, "Sb 5p": {"electrons_per_atom": 2.4, "centre_eV": null, "lower_mark_eV": null, "upper_mark_eV": -3.0}, "S 3p": {"electrons_per_atom": 4.4, "centre_eV": -4.25, "lower_mark_eV": -7.3, "upper_mark_eV": -1.9}}, "states_at_the_fermi_level_per_eV_per_atom": 0.29, "mean_states_per_eV_per_atom_in_ranges_from_the_fermi_level": {"−1.5 to 0 eV": 0.097, "−0.3 to 0 eV": 0.25, "0 to 0.3 eV": 0.36, "0 to 1.5 eV": 0.66}, "shares_at_the_fermi_level_percent": {"S 3p": 64, "Sb 5s": 17, "Pt 5d": 12, "Sb 5p": 2, "the rest": 4}, "states_at_the_fermi_level_per_eV_per_atom_of_its_element": {"Pt 5d": 0.16, "Sb 5s": 0.44, "Sb 5p": 0.05, "S 3p": 0.28}}, "ground_state": {"method": "r²SCAN+rVV10", "program": "our DFT code", "energy_above_hull_meV_per_atom": 50, "magnetic_order": "none"}, "notes_on_the_results": {"notes": ["Part of Sb 5p lies far down, among the s bands, which pull its lower mark down to −14.4 eV, and can pull its centre too, which comes out at −6.70 eV, so neither is given as a value.", "Within 1.5 eV of the Fermi level the density of states, per eV and atom and averaged over about 0.1 eV, is highest (1.02) at +1.00 eV. It stays above half of that from +0.48 to +1.38 eV. Unaveraged, it is under 0.002, as in a gap or a very light band, from about −1.23 to −0.43 eV."]}, "run_times": {"this_property": ["Our DFT code, r²SCAN+rVV10 single point with density of states (9 atoms, 11×11×11 k-mesh, 20×20×20 k-mesh for the density of states): 1.9 min on 16 vCPUs (AMD EPYC)."]}}